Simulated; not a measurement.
{"formula": "CaTiWO6", "space_group": "P-31c", "property": "band gap under pressure", "method": {"name": "r²SCAN, from cells of slightly less and more volume with the shape and atoms relaxed, at 0 K", "program": "dft", "known_error": "In our tests of r²SCAN on nine mostly stiff crystals without moments, the gap's dE/d ln V was on average 1.0 eV from the measured one and its dE/dP 7 meV per GPa, though a soft crystal's error per GPa can be many times that."}, "notes": ["The slopes leave out spin–orbit coupling, which can change them.", "The remaining notes are on the crystal's structure and ground state.", "In a wide-gap oxide of Ti, V, Nb, Ta, Mo or W, the gap in r²SCAN is typically 0 to 15% below the measured edge of absorption, by our tests."], "caution": "Some of these results are doubtful; see the notes after them.", "values": {"gap_slope_with_pressure_meV_per_GPa": 8.8, "gap_slope_with_log_volume_eV": -0.9, "least_direct_gap_slope_with_log_volume_eV": -1.09, "hydrostatic_bulk_modulus_GPa": 103}, "structure": {"cell": {"a": 5.125, "c": 9.985}, "sites": [["Ca", "2b", 0, 0, 0], ["Ti", "2c", "1/3", "2/3", 0.25], ["W", "2d", "2/3", "1/3", 0.25], ["O", "12i", 0.0057, 0.3752, 0.6435]], "relaxed_in": "r²SCAN", "starting_structure": "a calculated one from the Alexandria database"}, "ground_state": {"method": "r²SCAN", "program": "dft", "energy_above_hull_meV_per_atom": 52, "band_gap_eV": 3.77, "band_gap_with_spin_orbit_eV": 3.68, "magnetic_order": "none"}, "notes_on_the_results": {"notes": ["With 2% less and more volume (steps of 0.02 in ln V), and the shape and atoms relaxed, the pressure changes by +2.15 and −1.95 GPa, which is a bulk modulus of 103 GPa. Each 1% of volume changes a by 0.15% and c by 0.71%.", "The r²SCAN gap changes by +18 meV when squeezed and by −18 meV when stretched, so dE/d ln V is −0.90 eV and dE/dP is 8.8 meV per GPa.", "The least direct gap changes by +22 meV when squeezed and by −22 meV when stretched, so its dE/d ln V is −1.09 eV and its dE/dP is 10.7 meV per GPa.", "A slope of under 1 eV in the volume is within the method's error, so even its sign is unsure."]}, "run_times": {"this_property": ["r²SCAN relaxation in a fixed cell, 5 runs (18 atoms, 256 k-points): from 8 s (1 step) to 16 s (4 steps) on 16 vCPUs (AMD EPYC), summing to 62 s.", "r²SCAN single point with band energies, 3 runs (18 atoms, 48 k-points, bands at 29 k-points): 11 to 18 s each on 4 vCPUs (AMD EPYC), summing to 40 s.", "Together these used 19 vCPU-minutes."]}}